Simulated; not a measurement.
{"formula": "Na2W2O7", "space_group": "Cmc2_1", "property": "relaxed structure and formation energy", "method": {"name": "r²SCAN", "program": "our DFT code", "known_error": "On oxides and halides in our tests, it missed measured formation enthalpies by 0.07 eV per atom and volumes by 1% on average. Its competing phases and elements may have used any of our builds. Put on one zero, their energies agreed within 0.13 meV per atom in nine of ten, but about one magnetic run in fifty ended in another state."}, "notes": ["A learned potential took the relaxation's first steps, and DFT finished it. No distortion of lower symmetry was looked for, except any that an order of spins or orbitals brings, so the crystal may be unstable against one.", "The values with spin–orbit coupling rest on a further run, with no atom moved. All the others leave it out. In our tests on six compounds, our DFT code and VASP differed by 0.01 eV per atom on average in the coupling's effect on the formation energy.", "The hull is built from a list of measured and predicted phases of these elements, in the same method. Most of those were relaxed by a learned potential and then loosely by DFT, which in a few left the potential's cell as it was.", "In our tests the cohesive energies of 22 transition metals missed by 0.4 eV per atom on average, and a compound carries its elements' errors in proportion.", "A label such as Na1 counts that element's sites, in the structure's order.", "The formation energy is relative to bcc Na, bcc W and O₂ molecules.", "A real form can lie above another if it is made at high pressure or temperature. DFT can also misrank two forms, as r²SCAN puts rutile above anatase, and hcp Co above bcc.", "The gap in r²SCAN is typically 20 to 30% too narrow, by our tests."], "structure": {"cell": {"a": 3.797, "b": 26.664, "c": 5.458}, "sites": [["Na", "4a", 0, 0.0505, 0], ["Na", "4a", 0, 0.2149, 0.4523], ["W", "4a", 0, 0.3405, 0.478], ["W", "4a", 0, 0.4447, 1.0033], ["O", "4a", 0, 0.0476, 0.526], ["O", "4a", 0, 0.147, 1.0024], ["O", "4a", 0, 0.29, 0.6891], ["O", "4a", 0, 0.3064, 0.206], ["O", "4a", 0, 0.3915, 0.809], ["O", "4a", 0, 0.4101, 0.3057], ["O", "4a", 0, 0.4911, 0.7428]], "relaxed_in": "r²SCAN", "before_relaxation": {"source": "a calculated one from the Materials Project", "space_group": "Cmc2_1", "cell": {"a": 3.879, "b": 27.338, "c": 5.524}, "sites": [["Na", "4a", 0, 0.0537, 0], ["Na", "4a", 0, 0.2165, 0.4559], ["W", "4a", 0, 0.3421, 0.4797], ["W", "4a", 0, 0.4472, 0.9917], ["O", "4a", 0, 0.0468, 0.4935], ["O", "4a", 0, 0.1459, 0.9951], ["O", "4a", 0, 0.2914, 0.6893], ["O", "4a", 0, 0.3077, 0.2041], ["O", "4a", 0, 0.3947, 0.7803], ["O", "4a", 0, 0.4102, 0.28], ["O", "4a", 0, 0.4921, 0.7054]]}}, "values": {"formation_energy_eV_per_atom": -2.329, "energy_above_hull_meV_per_atom": 9, "cohesive_energy_eV_per_atom": 5.78, "band_gap_eV": 2.65, "gap_is_direct": false, "least_direct_gap_eV": 2.88, "density_g_per_cm3": 6.32, "volume_Å3_per_atom": 12.56, "magnetic_order": "none", "formation_energy_with_spin_orbit_eV_per_atom": -2.318, "band_gap_with_spin_orbit_eV": 2.59, "least_direct_gap_with_spin_orbit_eV": 2.82, "dimensions_of_bonding": 3, "is_polar": true, "nearest_neighbours_Å": {"W–O": 1.74, "Na–O": 2.38}, "neighbours": {"Na1": "12 O at 2.41 to 2.97 Å [NaO₁₂ cuboctahedron]", "Na2": "7 O (5 at 2.38 to 2.42 and 2 at 2.79 to 3.05 Å) [3 more O at 3.50 to 3.51 Å]", "W1": "6 O at 1.74 to 2.26 Å [WO₆ octahedron, uneven bonds, angles 80 to 99°]", "W2": "6 O (5 at 1.77 to 1.91 and 1 at 2.15 Å) [WO₆ octahedron, uneven bonds, angles 82 to 98°]", "O1": "2 W at 1.91 Å (166° apart) and 3 Na (1 at 2.59, 1 at 2.62 and 1 at 2.87 Å)", "O2": "2 W at 1.93 Å (159° apart) and 2 Na at 2.57 and 3.05 Å", "O3": "1 W at 1.77 Å and 3 Na at 2.38 Å", "O4": "1 W at 1.74 Å and 3 Na (2 at 2.42 and 1 at 2.79 Å)", "O5": "2 W at 1.77 and 2.26 Å (164° apart) and 2 Na at 2.97 Å", "O6": "2 W at 1.89 and 2.08 Å (146° apart) and 2 Na at 2.41 Å", "O7": "2 W at 1.88 and 2.15 Å (168° apart) and 4 Na (2 at 2.57 and 2 at 2.84 Å)"}, "shortest_distances_of_other_pairs_Å": {"Na–W": 3.31, "Na–Na": 3.8, "W–W": 3.8}, "lowest_mixture_of_other_formulas": [{"formula": "Na2W4O13", "space_group": "P-1", "share_of_atoms": 0.576, "formation_energy_eV_per_atom": -2.333, "structure_is_from": "the Materials Project"}, {"formula": "Na2WO4", "space_group": "Fd-3m", "share_of_atoms": 0.424, "formation_energy_eV_per_atom": -2.339, "structure_is_from": "the Materials Project"}], "energy_above_that_mixture_meV_per_atom": 7}, "measured": ["Measured on Na2W2O7 (Cmce): formation enthalpy -2485 kJ/mol.", "Measured on Na2W2O7 (Cmce): volume 14.36 Å³/atom (diffraction)."], "notes_on_the_results": {"notes": ["Through its 12 O, Na1 shares faces with 4 Na and 8 W, and corners with 7 Na. Through its 7 O, Na2 shares edges with 6 Na and 3 W, and corners with 1 Na and 2 W. Through its 6 O, W1 shares faces with 2 Na, edges with 3 Na, and corners with 2 Na and 4 W (W–O–W 146 to 164°). Through its 6 O, W2 shares faces with 6 Na, and corners with 6 W (W–O–W 146 to 168°).", "The crystal lies 9 meV per atom above another structure of this formula, a measured one (COD 2106575) in space group Cmce. That structure has a formation energy of −2.338 eV per atom and 14.3 Å³ per atom, and is listed with 44 atoms in its primitive cell. On its own mesh of k-points, that structure's gap is 4.4 eV in r²SCAN.", "The relaxed crystal is itself among the listed phases, one from the Materials Project, and the Materials Project or the COD lists a sample in its space group.", "No moments survive from a start with parallel spins.", "The band gap is indirect, from a point near k = (0.5, 0, 0.14) to Γ. The least direct gap lies at Γ. Here k is in the reciprocal axes of the conventional cell."]}, "run_times": {"relaxation_and_ground_state": ["Our DFT code, r²SCAN single point, 3 runs (22 atoms): from 16 s (36 k-points) to 39 s (160 k-points) on 4 vCPUs (AMD EPYC), summing to 84 s.", "Our DFT code, r²SCAN relaxation (22 atoms, 48 k-points, 7 steps): 13 s on 16 vCPUs (AMD EPYC).", "Our DFT code, r²SCAN single point with band energies (22 atoms, 48 k-points, bands at 83 k-points): 17 s on 16 vCPUs (AMD EPYC).", "Our DFT code, r²SCAN single point with band energies (22 atoms, 48 k-points, bands at 14 k-points): 26 s on 4 vCPUs (AMD EPYC).", "Our DFT code, r²SCAN+SOC single point with band energies (22 atoms, 36 k-points, bands at 11 k-points): 26 s on 16 vCPUs (AMD EPYC).", "Together these used 22 vCPU-minutes."]}}